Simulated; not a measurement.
{"material": "P-3m1 TiSe₂(0001) on I-4 Ni₃P(110)", "family": "joints between two conductors", "design": {"substrate": "Ni3P", "film": "TiSe2", "fit": 1}, "method": "One abrupt interface between two stoichiometric slabs in vacuum, at 0 K, with the film strained to the substrate. Each crystal was relaxed beforehand in r²SCAN+rVV10 in VASP. The learned potential PET-MAD ranked its faces and endings, and with D3 chose the arrangement, and but for a ferromagnet set the film's thinning and inner displacements and each slab's far face, which DFT holds as they are. r²SCAN+rVV10 in our DFT code (PAW, 480 eV, dipole correction) relaxed up to 6 Å on each side of the interface, and the same atoms of each slab alone, for up to three pairs of endings. The values are those of the pair with the highest work of separation less what its two cuts cost in the potential.", "check_against_measurements": {"summary": "The works were compared with published values for 30 pairs. The 6 pairs of solid elements, whose values rest on estimated surface energies, were 0.27 J/m² off (root mean square), but the 24 of a metal on a carbide, nitride or boride, mostly measured as liquid drops and then raised by 28% (the median by which the solid metals' calculated surface energies exceed their liquids' measured surface tensions), were 1.3 J/m² too high on average, and their differences hardly beat predicting none (1.15 against 1.26 J/m²). The work functions of 41 faces, nearly all of elements, were 0.31 eV off, and 0.11 eV too low on average. Works between other compounds, and the distance, are unchecked. About a fifth of the library was added after this comparison: most of its magnets, ordered alloys and semimetals, every crystal of over 24 atoms, and those with Pr, Nd or a noble gas.", "properties": {"work of separation": {"bar": "missed, with an error in a change of 1.18 J/m², against a bar of 0.45 and 1.44 for predicting no change", "least_change_taken_as_resolved": "1.45 J/m²"}, "contact potential": {"bar": "missed, with an error in a change of 0.41 eV, against a bar of 0.30 and 0.82 for predicting no change", "least_change_taken_as_resolved": "0.45 eV"}}}, "warnings": ["Nothing tests whether the two crystals would react, or whether this interface could be grown. Other faces, endings or oxygen contents can give very different values."], "substrate": {"formula": "Ni3P", "space_group": "I-4", "lattice_lengths_A": [8.844, 8.844, 4.317], "face": "(110)", "cells_in_the_ending": 1, "outer_planes_before_relaxing": "Ni₂, NiP at 0.4 Å, P at 1.0 Å, Ni at 1.3 Å", "bare_work_function_eV": 4.89}, "film": {"formula": "TiSe2", "space_group": "P-3m1", "lattice_lengths_A": [3.546, 3.546, 6.074], "face": "(0001)", "cells_in_the_ending": 1, "outer_planes_before_relaxing": "Se, Ti at 1.5 Å", "bare_work_function_eV": 5.58}, "fit": "12 cells of TiSe₂(0001) on 5 of Ni₃P(110), with [01-10] along [1-15], in 135.0 Å² and 232 atoms; the film is strained by +1.8% and +1.5% in the plane and −0.7% along its normal", "values": {"work_of_separation_J_per_m2": 1.06, "shortest_distance_across_A": 2.31, "contact_potential_eV": 0.69}, "standard_errors": {}, "definitions": {"work_of_separation_J_per_m2": "The energy to part the interface into two relaxed slabs, with the film still strained.", "shortest_distance_across_A": "The shortest distance between an atom of the substrate and one of the film.", "contact_potential_eV": "The film's work function less the substrate's, on the bare faces that join."}, "search": ["the learned potential PET-MAD, with D3's dispersion, relaxed 32 placings, and has a work of separation of 1.20 J/m² for this one", "Ni₃P ends, before relaxing and in one cell of its face, in Ni₂, NiP at 0.4 Å, P at 1.0 Å, Ni at 1.3 Å", "TiSe₂ ends, before relaxing and in one cell of its face, in Se, Ti at 1.5 Å"], "other_endings": [], "bonding": "shortest distance across 2.31 Å (Se–Ni, the film's atom first); contacts within 1.17 times their covalent radii and 0.7 Å of both atoms' shortest: Se–Ni 8.9 per nm² at 2.31–2.66 Å", "structure": {"cell_A": [[-10.792, -6.254, 0.0], [10.792, -6.254, 0.0], [0.0, 0.0, 35.84]], "symbols": "Ni Ni P Ni P Ni Ni Ni Ni Ni Ni P Ni P Ni Ni Ni Ni P Ni P Ni Ni Ni Ni Ni Ni P Ni P Ni Ni Ni Ni P Ni P Ni Ni Ni Ni Ni Ni P Ni P Ni Ni Ni Ni P Ni P Ni Ni Ni Ni Ni Ni P Ni P Ni Ni Ni Ni P Ni P Ni Ni Ni Ni Ni Ni P Ni P Ni Ni Ni Ni P Ni P Ni Ni Ni Ni Ni Ni P Ni P Ni Ni Ni Ni P Ni P Ni Ni Ni Ni Ni Ni P Ni P Ni Ni Ni Ni P Ni P Ni Ni Ni Ni Ni Ni P Ni P Ni Ni Ni Ni P Ni P Ni Ni Ni Ni Ni Ni P Ni P Ni Ni Ni Ni P Ni P Ni Ni Ni Ni Ni Ni P Ni P Ni Ni Se Ti Se Se Ti Se Se Ti Se Se Ti Se Se Ti Se Se Ti Se Se Ti Se Se Ti Se Se Ti Se Se Ti Se Se Ti Se Se Ti Se Se Ti Se Se Ti Se Se Ti Se Se Ti Se Se Ti Se Se Ti Se Se Ti Se Se Ti Se Se Ti Se Se Ti Se Se Ti Se Se Ti Se", "substrate_atoms": 160, "positions_from_the_learned_potential_A": [[7.67, -7.14, 6.88], [-2.14, -3.3, 6.93], [-0.97, -1.52, 7.06], [-3.21, -5.59, 7.16], [-5.36, -5.05, 7.48], [-4.22, -3.22, 7.96], [6.48, -6.92, 8.95], [-2.17, -1.93, 9.01], [-2.17, -4.32, 9.32], [-4.33, -5.55, 9.44], [-4.27, -2.91, 10.34], [-1.16, -1.03, 10.68], [7.48, -6.89, 11.25], [-5.32, -4.61, 11.21], [-2.18, -2.8, 11.57], [-3.14, -5.21, 11.63], [-0.99, -1.03, 12.96], [-4.32, -3.42, 12.94], [7.65, -7.87, 13.37], [-5.48, -5.58, 13.3], [-3.32, -5.18, 13.88], [-2.12, -3.31, 14.24], [8.65, -6.91, 15.15], [6.47, -8.14, 15.24], [-4.36, -4.26, 15.55], [-2.15, -5.57, 15.65], [-2.03, -2.84, 16.65], [7.52, -7.3, 17.02], [9.69, -6.72, 17.64], [-3.15, -4.55, 17.34], [-4.3, -2.8, 17.9], [-5.32, -5.21, 17.84], [1.19, -0.89, 6.88], [2.18, -3.3, 6.93], [-7.45, -7.77, 7.06], [1.1, -5.59, 7.16], [-1.04, -5.05, 7.48], [0.1, -3.22, 7.96], [0.01, -0.67, 8.95], [2.14, -1.93, 9.01], [2.15, -4.32, 9.32], [-0.01, -5.55, 9.44], [0.04, -2.91, 10.34], [-7.64, -7.29, 10.68], [1.0, -0.63, 11.25], [-1.0, -4.61, 11.21], [2.14, -2.8, 11.57], [1.18, -5.21, 11.63], [-7.47, -7.28, 12.95], [-0.02, -3.41, 12.94], [1.16, -1.61, 13.37], [-1.18, -5.57, 13.29], [0.98, -5.18, 13.86], [2.2, -3.31, 14.2], [-8.62, -6.9, 15.14], [-0.0, -1.89, 15.27], [-0.05, -4.26, 15.55], [2.18, -5.55, 15.6], [2.26, -2.85, 16.57], [1.05, -1.01, 17.03], [-7.61, -6.7, 17.63], [1.16, -4.6, 17.33], [0.11, -2.8, 17.87], [-0.98, -5.26, 17.79], [3.35, -7.14, 6.88], [4.34, -9.55, 6.93], [5.5, -7.77, 7.06], [-7.53, -5.59, 7.16], [1.12, -11.31, 7.48], [2.26, -9.47, 7.96], [2.17, -6.92, 8.95], [4.3, -8.18, 9.01], [-6.49, -4.32, 9.32], [-8.65, -5.55, 9.44], [2.2, -9.17, 10.34], [5.31, -7.29, 10.68], [3.16, -6.89, 11.25], [1.16, -10.87, 11.21], [4.3, -9.05, 11.57], [-7.45, -5.21, 11.63], [5.51, -7.29, 12.93], [2.16, -9.68, 12.93], [3.33, -7.87, 13.33], [1.0, -11.84, 13.31], [-7.62, -5.19, 13.88], [4.37, -9.57, 14.2], [4.32, -6.91, 15.07], [2.12, -8.16, 15.19], [2.09, -10.52, 15.5], [-6.46, -5.55, 15.67], [4.41, -9.11, 16.58], [3.18, -7.32, 16.95], [5.34, -6.8, 17.42], [-7.51, -4.55, 17.31], [2.09, -9.06, 17.68], [1.09, -11.43, 17.81], [-5.28, -7.14, 6.88], [-4.3, -9.55, 6.93], [-3.13, -7.77, 7.06], [5.42, -5.59, 7.16], [3.28, -5.05, 7.48], [4.41, -3.22, 7.96], [-6.47, -6.92, 8.95], [-4.33, -8.18, 9.01], [6.46, -4.32, 9.32], [4.3, -5.55, 9.44], [4.36, -2.91, 10.34], [-3.32, -7.29, 10.68], [-5.48, -6.89, 11.25], [3.32, -4.61, 11.21], [-4.34, -9.05, 11.57], [5.5, -5.21, 11.63], [-3.15, -7.28, 12.94], [4.3, -3.41, 12.93], [-5.32, -7.86, 13.35], [3.15, -5.57, 13.28], [5.31, -5.18, 13.86], [-4.28, -9.57, 14.17], [-4.32, -6.9, 15.12], [-6.5, -8.15, 15.24], [4.25, -4.27, 15.52], [6.48, -5.54, 15.61], [-4.29, -9.12, 16.53], [-5.47, -7.28, 17.0], [-3.33, -6.74, 17.56], [5.42, -4.61, 17.32], [4.34, -2.81, 17.77], [3.27, -5.28, 17.78], [-0.96, -7.14, 6.88], [0.02, -9.55, 6.93], [1.19, -7.77, 7.06], [-1.06, -11.85, 7.16], [7.59, -5.05, 7.48], [-2.06, -9.47, 7.96], [-2.15, -6.92, 8.95], [-0.02, -8.18, 9.01], [-0.01, -10.58, 9.32], [8.62, -5.55, 9.44], [-2.12, -9.17, 10.34], [0.99, -7.29, 10.68], [-1.16, -6.89, 11.25], [7.63, -4.61, 11.21], [-0.02, -9.05, 11.57], [-0.98, -11.46, 11.63], [1.18, -7.29, 12.93], [-2.17, -9.67, 12.93], [-1.01, -7.86, 13.33], [7.49, -5.59, 13.3], [-1.15, -11.44, 13.88], [0.04, -9.57, 14.17], [-0.02, -6.91, 15.07], [-2.2, -8.16, 15.2], [-2.24, -10.53, 15.51], [-0.0, -11.8, 15.65], [0.01, -9.13, 16.52], [-1.18, -7.31, 16.96], [1.0, -6.81, 17.37], [-1.08, -10.83, 17.32], [-2.23, -9.07, 17.72], [7.5, -5.26, 17.83], [-0.53, -3.87, 28.96], [-2.33, -4.92, 27.46], [-2.33, -2.83, 25.96], [-0.56, -3.91, 23.12], [-2.37, -4.88, 21.61], [-2.31, -2.84, 20.09], [4.87, -7.0, 28.96], [3.06, -8.05, 27.46], [3.07, -5.95, 25.96], [4.86, -7.03, 22.99], [3.17, -8.05, 21.39], [3.09, -5.85, 20.06], [3.07, -3.87, 28.96], [1.26, -4.92, 27.46], [1.27, -2.83, 25.96], [3.06, -3.89, 23.09], [1.25, -4.9, 21.62], [1.16, -2.84, 20.09], [1.27, -0.74, 28.96], [-0.53, -1.8, 27.46], [10.26, -5.95, 25.96], [-9.54, -6.94, 23.04], [-0.57, -1.83, 21.7], [10.19, -6.09, 20.03], [8.47, -7.0, 28.96], [6.66, -8.05, 27.46], [6.67, -5.95, 25.96], [8.44, -6.96, 23.1], [6.73, -8.05, 21.58], [6.71, -5.9, 20.08], [6.67, -3.87, 28.96], [4.86, -4.92, 27.46], [4.87, -2.83, 25.96], [-4.1, -10.1, 23.06], [4.91, -4.89, 21.62], [4.8, -2.83, 20.08], [-5.92, -7.0, 28.96], [3.06, -1.8, 27.46], [-7.72, -5.95, 25.96], [-5.95, -6.96, 23.0], [2.99, -1.84, 21.63], [-7.75, -6.14, 19.98], [-0.53, -10.12, 28.96], [8.46, -4.92, 27.46], [-2.33, -9.08, 25.96], [-0.45, -10.1, 22.94], [-2.28, -11.14, 21.58], [-2.34, -9.06, 20.03], [-2.33, -7.0, 28.96], [-4.13, -8.05, 27.46], [-4.13, -5.95, 25.96], [-2.31, -7.02, 23.0], [-4.18, -8.05, 21.58], [-4.09, -6.05, 19.96], [-4.13, -3.87, 28.96], [-5.93, -4.92, 27.46], [4.87, -9.08, 25.96], [-4.2, -3.9, 23.01], [-5.92, -4.94, 21.4], [5.02, -9.05, 19.87], [3.07, -10.12, 28.96], [1.26, -11.18, 27.46], [1.27, -9.08, 25.96], [3.09, -10.14, 22.85], [1.27, -11.2, 21.38], [1.3, -9.05, 19.88], [1.27, -7.0, 28.96], [-0.53, -8.05, 27.46], [-0.53, -5.95, 25.96], [1.33, -7.06, 22.94], [-0.51, -8.0, 21.48], [-0.55, -5.88, 20.05]], "relaxed_positions_A": [[7.67, -7.14, 6.88], [-2.14, -3.3, 6.93], [-0.97, -1.52, 7.06], [-3.21, -5.59, 7.16], [-5.36, -5.05, 7.48], [-4.22, -3.22, 7.96], [6.48, -6.92, 8.95], [-2.17, -1.93, 9.01], [-2.17, -4.32, 9.32], [-4.33, -5.55, 9.44], [-4.27, -2.91, 10.34], [-1.16, -1.03, 10.68], [7.48, -6.89, 11.25], [-5.32, -4.61, 11.21], [-2.18, -2.8, 11.57], [-3.14, -5.21, 11.63], [-0.98, -1.04, 12.96], [-4.32, -3.43, 12.96], [7.65, -7.88, 13.38], [-5.48, -5.59, 13.32], [-3.31, -5.17, 13.9], [-2.1, -3.3, 14.28], [8.66, -6.94, 15.16], [6.46, -8.16, 15.26], [-4.37, -4.28, 15.57], [-2.15, -5.57, 15.68], [-2.01, -2.84, 16.69], [7.53, -7.31, 17.03], [9.69, -6.75, 17.64], [-3.15, -4.55, 17.37], [-4.32, -2.8, 17.85], [-5.34, -5.21, 17.83], [1.19, -0.89, 6.88], [2.18, -3.3, 6.93], [-7.45, -7.77, 7.06], [1.1, -5.59, 7.16], [-1.04, -5.05, 7.48], [0.1, -3.22, 7.96], [0.01, -0.67, 8.95], [2.14, -1.93, 9.01], [2.15, -4.32, 9.32], [-0.01, -5.55, 9.44], [0.04, -2.91, 10.34], [-7.64, -7.29, 10.68], [1.0, -0.63, 11.25], [-1.0, -4.61, 11.21], [2.14, -2.8, 11.57], [1.18, -5.21, 11.63], [-7.47, -7.29, 12.96], [-0.01, -3.42, 12.96], [1.16, -1.62, 13.38], [-1.18, -5.57, 13.3], [0.99, -5.18, 13.88], [2.21, -3.31, 14.22], [-8.61, -6.92, 15.15], [0.01, -1.92, 15.29], [-0.05, -4.29, 15.57], [2.18, -5.56, 15.62], [2.28, -2.86, 16.59], [1.06, -1.02, 17.04], [-7.62, -6.72, 17.64], [1.16, -4.61, 17.36], [0.14, -2.8, 17.9], [-1.0, -5.26, 17.81], [3.35, -7.14, 6.88], [4.34, -9.55, 6.93], [5.5, -7.77, 7.06], [-7.53, -5.59, 7.16], [1.12, -11.31, 7.48], [2.26, -9.47, 7.96], [2.17, -6.92, 8.95], [4.3, -8.18, 9.01], [-6.49, -4.32, 9.32], [-8.65, -5.55, 9.44], [2.2, -9.17, 10.34], [5.31, -7.29, 10.68], [3.16, -6.89, 11.25], [1.16, -10.87, 11.21], [4.3, -9.05, 11.57], [-7.45, -5.21, 11.63], [5.52, -7.3, 12.94], [2.15, -9.69, 12.94], [3.32, -7.88, 13.34], [1.0, -11.85, 13.32], [-7.62, -5.19, 13.89], [4.37, -9.57, 14.22], [4.31, -6.93, 15.08], [2.11, -8.18, 15.2], [2.08, -10.55, 15.52], [-6.47, -5.57, 15.69], [4.4, -9.13, 16.59], [3.17, -7.33, 16.96], [5.32, -6.83, 17.38], [-7.53, -4.55, 17.34], [2.07, -9.07, 17.71], [1.06, -11.44, 17.79], [-5.28, -7.14, 6.88], [-4.3, -9.55, 6.93], [-3.13, -7.77, 7.06], [5.42, -5.59, 7.16], [3.28, -5.05, 7.48], [4.41, -3.22, 7.96], [-6.47, -6.92, 8.95], [-4.33, -8.18, 9.01], [6.46, -4.32, 9.32], [4.3, -5.55, 9.44], [4.36, -2.91, 10.34], [-3.32, -7.29, 10.68], [-5.48, -6.89, 11.25], [3.32, -4.61, 11.21], [-4.34, -9.05, 11.57], [5.5, -5.21, 11.63], [-3.15, -7.28, 12.95], [4.31, -3.42, 12.94], [-5.32, -7.87, 13.36], [3.15, -5.58, 13.29], [5.32, -5.19, 13.87], [-4.28, -9.57, 14.19], [-4.31, -6.91, 15.13], [-6.49, -8.18, 15.25], [4.26, -4.29, 15.54], [6.49, -5.55, 15.63], [-4.28, -9.14, 16.56], [-5.47, -7.29, 17.01], [-3.34, -6.75, 17.55], [5.4, -4.63, 17.36], [4.35, -2.81, 17.8], [3.24, -5.29, 17.81], [-0.96, -7.14, 6.88], [0.02, -9.55, 6.93], [1.19, -7.77, 7.06], [-1.06, -11.85, 7.16], [7.59, -5.05, 7.48], [-2.06, -9.47, 7.96], [-2.15, -6.92, 8.95], [-0.02, -8.18, 9.01], [-0.01, -10.58, 9.32], [8.62, -5.55, 9.44], [-2.12, -9.17, 10.34], [0.99, -7.29, 10.68], [-1.16, -6.89, 11.25], [7.63, -4.61, 11.21], [-0.02, -9.05, 11.57], [-0.98, -11.46, 11.63], [1.18, -7.29, 12.94], [-2.17, -9.68, 12.94], [-1.01, -7.87, 13.34], [7.49, -5.6, 13.31], [-1.15, -11.44, 13.88], [0.04, -9.57, 14.19], [-0.02, -6.92, 15.08], [-2.2, -8.19, 15.22], [-2.25, -10.55, 15.53], [-0.02, -11.82, 15.67], [-0.0, -9.15, 16.54], [-1.18, -7.32, 16.98], [0.98, -6.82, 17.36], [-1.11, -10.85, 17.35], [-2.23, -9.07, 17.75], [7.47, -5.27, 17.84], [-0.53, -3.84, 29.06], [-2.33, -4.89, 27.56], [-2.33, -2.79, 26.06], [-0.56, -3.89, 23.15], [-2.36, -4.86, 21.62], [-2.29, -2.81, 20.13], [4.87, -6.96, 29.06], [3.07, -8.02, 27.56], [3.07, -5.92, 26.06], [4.86, -7.0, 23.02], [3.14, -8.02, 21.45], [3.11, -5.82, 20.09], [3.07, -3.84, 29.06], [1.27, -4.89, 27.56], [1.27, -2.79, 26.06], [3.06, -3.86, 23.11], [1.26, -4.88, 21.65], [1.15, -2.82, 20.13], [1.27, -0.71, 29.06], [-0.53, -1.76, 27.56], [10.27, -5.92, 26.06], [-9.52, -6.91, 23.08], [-0.56, -1.81, 21.73], [10.21, -6.05, 20.08], [8.47, -6.96, 29.06], [6.66, -8.02, 27.56], [6.67, -5.92, 26.06], [8.45, -6.94, 23.14], [6.72, -8.03, 21.6], [6.74, -5.86, 20.12], [6.67, -3.84, 29.06], [4.86, -4.89, 27.56], [4.87, -2.79, 26.06], [-4.1, -10.07, 23.09], [4.92, -4.88, 21.65], [4.8, -2.81, 20.11], [-5.92, -6.96, 29.06], [3.07, -1.76, 27.56], [-7.72, -5.92, 26.06], [-5.94, -6.93, 23.02], [3.0, -1.82, 21.66], [-7.75, -6.11, 20.02], [-0.53, -10.09, 29.06], [8.46, -4.89, 27.56], [-2.33, -9.05, 26.06], [-0.44, -10.07, 22.98], [-2.27, -11.13, 21.65], [-2.35, -9.04, 20.06], [-2.33, -6.96, 29.06], [-4.13, -8.02, 27.56], [-4.12, -5.92, 26.06], [-2.32, -6.99, 23.02], [-4.18, -8.02, 21.6], [-4.11, -6.02, 19.99], [-4.12, -3.84, 29.06], [-5.93, -4.89, 27.56], [4.87, -9.05, 26.06], [-4.19, -3.87, 23.03], [-5.93, -4.9, 21.44], [5.04, -9.02, 19.9], [3.07, -10.09, 29.06], [1.27, -11.14, 27.56], [1.27, -9.05, 26.06], [3.09, -10.1, 22.89], [1.29, -11.17, 21.44], [1.31, -9.02, 19.92], [1.27, -6.96, 29.06], [-0.53, -8.02, 27.56], [-0.53, -5.92, 26.06], [1.32, -7.02, 22.97], [-0.54, -7.99, 21.52], [-0.55, -5.86, 20.07]], "largest_force_eV_per_A": 0.029}, "run_times": ["structure search with the learned potential PET-MAD and D3 (232 atoms): 233 s on 16 vCPUs (AMD EPYC).", "r²SCAN+rVV10 relaxation of a slab in our DFT code, 3 runs (72 to 232 atoms): 33 to 1,076 s each on 16 vCPUs (AMD EPYC).", "r²SCAN+rVV10 single point of a slab in our DFT code (232 atoms): 894 s on 60 vCPUs (AMD EPYC).", "r²SCAN+rVV10 single point of a slab in our DFT code, 2 runs (72 to 160 atoms): 34 to 366 s each on 16 vCPUs (AMD EPYC)."]}